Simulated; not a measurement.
{"compound": "Sn(S2CNEt2)4", "formula": "C20H40N4S8Sn", "g_per_mol": 711.8, "ligands_with_charges_guessed_from_their_bond_lengths": {"S2CNEt2": "CCN(CC)C(=S)[S-], bound 2 by 1 S, 2 by 2 S"}, "crystal": "The start is a measured structure (at 293 K, Okio and Speziali, 2009, doi:10.1107/S1600536809018522; COD 2221953). As it's used here, it's in C2/c and is made of molecules, with 2 C20H40N4S8Sn in a primitive cell.", "method": "Plane-wave PAW DFT in VASP 6.6.1, at 520 eV, without spin–orbit coupling. rev-vdW-DF2 relaxed the crystal, with its cell and in its starting symmetry unless a mode at Γ proved clearly unstable, and the free molecule. r²SCAN-D4, r²SCAN+rVV10 and, in all but the dearest crystals, PBE0-D4 are single points on those structures. The compound is taken to stay this crystal and to evaporate whole: melting, other crystal forms, the loss of a ligand and decomposition weren't calculated, so a value doesn't show that it can be sublimed. Each molecule is in a cube that keeps it over 9 Å from its images, with a dipole correction. The crystal's k-mesh is 2×2×2 for its energies, in a primitive cell of 11.1×11.1×13.8 Å, and repeats over at least 10.5 Å for its relaxation. PBE0's exact exchange is cut off at 7 Å in both phases. No larger or smaller molecule was tried in the vapour. Every method shares rev-vdW-DF2's harmonic vibrations. The crystal has no thermal expansion or disorder, which overstates the entropy of sublimation and the pressure. The gas is ideal, with one conformer and any mirror image. Above its melting point the real pressure is the liquid's, which is lower. The vibrations come from finite differences, of 0.007 Å in the gas and 0.007 Å in the crystal, in a cell of 146 atoms at one k-point, with Phonopy and no dipole–dipole correction. Imaginary modes count as real, and none as under 8 cm⁻¹. By our own approximation, each group that can turn has a weak further spring, so that its entropy tends to a free rotor's and doesn't grow without limit.", "known_errors": ["In a check against measurements, rev-vdW-DF2 met our marks for enthalpies and temperatures, but missed our mark for changes between like compounds. They're mostly halides, carbonyls, cyclopentadienyls and β-diketonates, with no amide or alkoxide. Some vibrations, single points and gases' shapes were redone after its first scores.", "On 69 measured crystals the enthalpy's mean error was 13% in rev-vdW-DF2, 13% in r²SCAN-D4, 19% in r²SCAN+rVV10 and 11% in PBE0-D4, with biases of +8%, +3%, +17% and +3%. Part of that is the measurements', as two of one compound differ by 13% on average, in the 39 that have several. In rev-vdW-DF2 the change between 92 like pairs was off by 14 kJ/mol (81% of its mean size), with the right sign in 40 of the 53 changes of 10 kJ/mol or more.", "On 29, the kelvins at which a measured pressure is reached were off by 8%, 12%, 8% and 12%, in that order of methods, and the pressures by a mean 1.0, 1.6, 1.0 and 1.7 powers of ten. For the 16 metal-organics, hypothetical packings included, log10 of the calculated pressure over the measured one averaged +1.2, +1.9, +0.1 and +2.4, and 9 M(acac)3's entropies of sublimation were 12 to 20% too high, which r²SCAN+rVV10's high enthalpies offset.", "Hypothetical packings were off by 24% in 25 enthalpies and 15% in 6 temperatures, in rev-vdW-DF2. The worst temperature, ZrBr4's, was off by -44%.", "A second DFT program, our DFT code, repeated 44 early crystals' static energies on the same structures. It differed by a mean 1.5% in r²SCAN+rVV10, but was always lower in rev-vdW-DF2: by 4 to 7% for compounds with carbon, and by up to 18% for halides.", "In small crystals, 680 eV (six tested) or finer grids (five) moved the static energies by 0.6% at most. Another 3 Å on the least vacuum and the mesh's least repeat (eleven) moved them by up to 0.3%, or 2% in SbI3. A larger cell for the vibrations moved six crystals' entropies by up to 1.6%, and their lowest optical modes by up to 7%, but in 39 whose first cell had forces of over 0.04 eV/Å it moved the entropy by up to 6%, and in 17 of those a low mode by 10 to 58%. ", "For a random 30 early molecules of over 35 atoms, a longer search of the gas's shapes, from another seed, gained at most 0.6 kJ/mol (0.3% of the static energy). "], "spin": {"net_unpaired_electrons": "0", "about": "No other spin of the crystal's own molecule was calculated."}, "sublimation": [{"change": "Sn(S2CNEt2)4, crystal → Sn(S2CNEt2)4, gas", "static_energy_kJ_per_mol": {"rev-vdW-DF2": 257.1, "r²SCAN-D4": 227.8, "r²SCAN+rVV10": 259.8, "PBE0-D4": 225.5, "range": "34.3 kJ/mol, 14% of their mean size"}, "enthalpy_at_298_K_kJ_per_mol": {"rev-vdW-DF2": 253.0, "r²SCAN-D4": 223.7, "r²SCAN+rVV10": 255.7, "PBE0-D4": 221.4, "range": "34.3 kJ/mol, 14% of their mean size"}, "entropy_at_298_K_and_1_bar_J_per_mol_K": 333, "zero_point_change_kJ_per_mol": -6.0}], "vapour_pressure_over_the_crystal": {"°C": [25, 325, 375, 425], "log10_Pa": {"r²SCAN-D4": [-16.8, 2.7, 4.2, 5.4], "r²SCAN+rVV10": [-22.4, 1.6, 3.0], "PBE0-D4": [-16.4, 2.9, 4.3, 5.6]}, "K_at_which_it_is_133_Pa_(1_Torr)": {"rev-vdW-DF2": 659, "r²SCAN-D4": 581, "r²SCAN+rVV10": 666, "PBE0-D4": 575, "range": "91 K, 15% of their mean size"}}, "parts_of_the_first_static_energy_kJ_per_mol": {"parting_the_rigid_molecules_in_rev-vdW-DF2": 274.0, "their_relaxing_in_the_gas_in_rev-vdW-DF2": -16.8, "the_D4_term_of_r²SCAN-D4": 136.0, "the_D4_term_of_PBE0-D4": 228.3}, "in_rev-vdW-DF2": {"mean_bonds_Å": {"measured": {"Sn–S": 2.535}, "relaxed_crystal": {"Sn–S": 2.582}, "gas": {"Sn–S": 2.579}}, "crystal": {"density_g_per_cm3": 1.575, "short_contacts_between_molecules_Å": {"S···H": 2.7, "C···H": 2.63, "H···H": 2.19}, "lowest_optical_modes_at_Γ_cm-1": "25 25 33 41 42 46 49 50 51 53 57 59", "space_group": "C2/c", "hall_symbol": "-C 2yc", "cell_Å_and_degrees": [16.074, 15.33, 13.797, 90.0, 118.017, 90.0], "fractional_sites": "Sn 0.0000 0.2112 0.7500; S 0.8079 0.2456 0.8410; S 0.9819 0.3354 0.8628; S 0.0192 0.1009 0.9017; S 0.6768 0.6744 0.8699; N 0.9573 0.2851 0.0324; N 0.7005 0.5666 0.0343; C 0.9165 0.2855 0.9215; C 0.6389 0.6098 0.9457; C 0.9018 0.1624 0.1073; C 0.0819 0.3931 0.1498; C 0.8326 0.4908 0.0262; C 0.6727 0.5568 0.1967; C 0.9025 0.2604 0.0885; C 0.0586 0.3004 0.1046; C 0.8024 0.5687 0.0713; C 0.6709 0.5098 0.0986; H 0.8614 0.1489 0.1516; H 0.9733 0.1356 0.1551; H 0.3674 0.6289 0.0278; H 0.1586 0.3985 0.2036; H 0.0460 0.4107 0.1982; H 0.0616 0.4408 0.0828; H 0.9094 0.4923 0.0576; H 0.7983 0.4924 0.9359; H 0.8141 0.4287 0.0516; H 0.6544 0.5105 0.2448; H 0.6207 0.6101 0.1685; H 0.7424 0.5853 0.2501; H 0.8298 0.2836 0.0384; H 0.9330 0.2963 0.1670; H 0.0969 0.2844 0.0587; H 0.0810 0.2532 0.1727; H 0.8383 0.5687 0.1619; H 0.8201 0.6307 0.0455; H 0.5998 0.4852 0.0439; H 0.7186 0.4530 0.1255"}, "gas": {"Sn(S2CNEt2)4": {"search": "The learned potential OrbMol-v2 relaxed 72 shaken starts, with any groups turned, and no other isomer tried. DFT relaxed the shape that it has in the crystal's start, and the potential's lowest. The first ended lower, by 8.4 kJ/mol.", "ligand_atoms_at_bonding_distance": "Sn has 6 S", "dipole_D": 3.94, "symmetry_within_0.3_Å": {"symmetry_number": 2, "is_chiral": true}, "lowest_modes_cm-1": "13 15 17 25 32 33 35 41 44 51 55 62", "structure_Å": "Sn 0.147 -0.049 0.145; S -1.997 0.771 3.039; S 2.723 -1.010 -2.321; S 0.270 -1.110 2.454; S 2.665 0.139 0.453; S -2.366 -0.743 -0.078; S -0.040 -2.199 -1.260; S 0.263 1.438 -2.005; S -0.496 2.377 0.729; N -1.872 -1.759 3.880; N 4.314 0.952 -1.462; N -2.575 -3.037 -1.431; N -0.284 3.982 -1.400; C -1.296 -0.747 3.182; C 3.307 0.082 -1.190; C -1.745 -2.088 -0.960; C -0.174 2.723 -0.941; C -4.353 -1.825 3.796; C -0.371 -3.322 5.114; C 4.362 1.822 -3.787; C 5.913 1.489 0.374; C -2.003 -3.959 -3.669; C -4.462 -3.630 0.069; C -2.137 5.328 -0.432; C 1.406 4.640 -3.095; C -3.110 -1.536 4.634; C -1.329 -3.121 3.940; C 5.012 0.907 -2.752; C 4.779 1.980 -0.524; C -2.075 -4.208 -2.164; C -4.028 -2.962 -1.235; C -0.630 5.103 -0.514; C -0.059 4.314 -2.813; H -5.263 -1.646 4.390; H -4.372 -2.872 3.454; H -4.373 -1.163 2.918; H -0.023 -4.366 5.146; H -0.861 -3.095 6.073; H 0.506 -2.668 5.008; H 4.908 1.763 -4.741; H 4.370 2.872 -3.455; H 3.321 1.511 -3.959; H 6.259 2.304 1.029; H 6.772 1.140 -0.220; H 5.569 0.659 1.008; H -1.643 -4.861 -4.184; H -1.309 -3.135 -3.887; H -2.993 -3.703 -4.078; H -5.554 -3.562 0.185; H -3.991 -3.127 0.926; H -4.181 -4.694 0.085; H -2.356 6.184 0.224; H -2.564 5.540 -1.425; H -2.635 4.439 -0.019; H 1.542 4.888 -4.159; H 2.039 3.773 -2.859; H 1.746 5.499 -2.497; H -3.114 -0.488 4.967; H -3.076 -2.186 5.524; H -0.819 -3.330 2.989; H -2.189 -3.807 4.022; H 4.996 -0.134 -3.104; H 6.059 1.200 -2.569; H 3.922 2.304 0.084; H 5.110 2.840 -1.129; H -2.753 -5.047 -1.937; H -1.083 -4.465 -1.766; H -4.323 -1.903 -1.245; H -4.500 -3.450 -2.103; H -0.120 5.997 -0.908; H -0.214 4.894 0.482; H -0.391 3.462 -3.424; H -0.707 5.172 -3.054"}}}, "doubts": ["Some of these results are doubtful; see the notes after them."], "notes_on_the_results": {"doubts": ["Free Sn(S2CNEt2)4 has 1 mode under 15 cm⁻¹ in size. Unless it's only a group's turning, such a mode swings too far in the harmonic model, and each may overstate the pressure two to four times."]}, "run_times": ["r²SCAN single point on a molecule, to choose its spin, in VASP (73 atoms): 139 s on 32 vCPUs (AMD EPYC).", "rev-vdW-DF2 relaxation of a crystal and its cell in VASP (146 atoms): 552 s on 16 vCPUs (Intel Xeon).", "rev-vdW-DF2 force constants of a crystal by finite differences in VASP, 2 runs (146 atoms): 5,349 to 5,426 s each on 16 vCPUs (AMD EPYC).", "phonons and free energies from the force constants, in Phonopy (146 atoms): 5 s on 4 vCPUs (Intel Xeon).", "single points on a crystal, up to r²SCAN+rVV10, in VASP (146 atoms): 1,015 s on 16 vCPUs (AMD EPYC).", "single points on a crystal, up to PBE0, in VASP (146 atoms): 7,393 s on 32 vCPUs (Intel Xeon).", "rev-vdW-DF2 single point on a molecule in its crystal's shape, in VASP (73 atoms): 285 s on 32 vCPUs (AMD EPYC).", "a search of a molecule's shapes, with the learned potential OrbMol-v2 (73 atoms): 347 s on 8 vCPUs (Intel Xeon).", "rev-vdW-DF2 relaxation of a molecule in VASP, 2 runs (73 atoms): 1,288 to 1,785 s each on 32 vCPUs (AMD EPYC).", "rev-vdW-DF2 force constants of a molecule by finite differences in VASP, 9 runs (73 atoms): 1,638 to 3,377 s each on 32 vCPUs (AMD EPYC, Intel Xeon).", "single points on a molecule, up to r²SCAN+rVV10, in VASP (73 atoms): 701 s on 32 vCPUs (AMD EPYC).", "single points on a molecule, up to PBE0, in VASP (73 atoms): 1,538 s on 32 vCPUs (AMD EPYC)."]}